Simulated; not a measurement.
{"formula": "Ti6IrSn2", "space_group": "P-62m", "property": "altermagnetism and spin splitting", "method": {"name": "r²SCAN", "program": "dft", "known_error": "Its classing of a given order agreed with a second analysis for all 137 antiferromagnets in our tests, so it is as sure as the calculated order and structure."}, "notes": ["The values leave out spin–orbit coupling."], "caution": "The crystal's structure or ground state is in some doubt; see the notes after the results.", "structure": {"cell": {"a": 7.613, "c": 3.254}, "sites": [["Ti", "3f", 0.3872, 0, 0], ["Ti", "3g", 0.7459, 0, 0.5], ["Ir", "1a", 0, 0, 0], ["Sn", "2d", "1/3", "2/3", 0.5]], "relaxed_in": "r²SCAN", "starting_structure": "a calculated one from the Alexandria database"}, "values": {"is_altermagnet": false, "largest_spin_moment_within_a_sphere_μB": 0.96}, "ground_state": {"method": "r²SCAN", "program": "dft", "energy_above_hull_meV_per_atom": 37, "magnetic_order": "antiferromagnetic"}, "notes_on_the_results": {"notes": ["In the calculated order, spins are opposed in all of the Ti1–Ti1 pairs at 3.25 Å and in 2/3 at 4.09 Å. An element's sites are numbered as they come in the structure. The real crystal's pattern can be another.", "It isn't an altermagnet, since a translation takes one spin's atoms to the other's, which makes the two spins' bands the same at every k-point. None of the orders that were searched is one.", "The remaining notes are on the crystal's structure and ground state.", "Only some starts reach its moments, and DFT often gives such a metal moments that the real one lacks, so this one's may not be real.", "In its magnetic order, a distortion shifts atoms by up to 0.01 Å, which is averaged out in the structure that is given."]}}